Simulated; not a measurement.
{"formula": "Ra2CdRuO6", "space_group": "Fm-3m", "property": "band gap", "method": {"name": "HSE06, without phonons or spin–orbit coupling", "program": "dft", "known_error": "In our one test on a magnet of a 4d or 5d metal HSE06's gap was about 2 eV wider than the measured one, and in 44 magnetic insulators of 3d metals it missed by 0.7 eV on average."}, "notes": ["Whether the gap is direct is judged in the zone of the magnetic cell, which is twice as large as the crystal's primitive cell and folds its bands.", "HSE06 with spin–orbit coupling isn't set up here for magnets.", "Spin–orbit coupling, which is left out, may change this gap.", "The remaining notes are on the crystal's structure and ground state.", "Nearly all the compounds of Ra from which the hull is built are copies of like elements' compounds, so a missing competing phase is likelier than usual.", "Without a U, r²SCAN can turn an insulating oxide or halide with moments into a metal.", "The magnetic orders were compared without spin–orbit coupling, which is strong on Ru, and can change which is lowest.", "r²SCAN can give a metal moments that are too large, or that the real one lacks, and can choose the wrong order."], "caution": "Some of these results are doubtful; see the notes after them.", "structure": {"cell": {"a": 8.399}, "sites": [["Ra", "8c", 0.25, 0.25, 0.25], ["Cd", "4a", 0, 0, 0], ["Ru", "4b", 0.5, 0.5, 0.5], ["O", "24e", 0.2708, 0, 0]], "relaxed_in": "r²SCAN", "starting_structure": "a guess, made by putting other elements into another crystal's structure, with its cell estimated from like compounds, by learned potentials and a fit to DFT's volumes"}, "values": {"band_gap_eV": 1.03, "gap_type": "indirect", "least_direct_gap_eV": 1.21, "band_gap_with_spin_orbit_eV": null}, "ground_state": {"method": "r²SCAN", "program": "dft", "energy_above_hull_meV_per_atom": 0, "band_gap_eV": 0.0, "band_gap_with_spin_orbit_eV": 0.0, "magnetic_order": "antiferromagnetic", "kind_of_order_is_decided_in_this_method": false}, "notes_on_the_results": {"notes": ["HSE06 can hold up moments and open a false gap in a compound of a 4d or 5d metal that is really a metal, as many ruthenates and molybdates are.", "The structure was relaxed as a metal's, since r²SCAN leaves it no gap.", "The remaining notes are on the crystal's structure and ground state.", "The crystal's relaxation began in space group C2/m with 10 atoms in the primitive cell, and ended within 0.03 Å of the higher symmetry of space group Fm-3m.", "The magnetic order is undecided, since the lowest states are too close to rank with confidence."]}, "run_times": {"this_property": ["HSE06 single point with band energies (20 atoms, 18 k-points, bands at 7 k-points, spin-polarised): 40 s on 32 vCPUs (Intel Xeon)."]}}